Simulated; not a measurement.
{"material": "amorphous Ba₂Sc₂O₅ on GaN", "family": "amorphous insulators on GaN and silicon carbide", "design": {"channel": "GaN", "host": "Ba", "guest": "Sc", "share": 0.5, "nitrogen": 0}, "what": "one cell of amorphous Ba₂Sc₂O₅", "formula": "Ba22Sc22O55", "method": "Quenched from the melt with the learned potential PET-MAD, which also gave the vibrations, and relaxed with its cell in r²SCAN (our DFT code). The gap with vibrations is from one snapshot, so its difference from the gap at rest is noisy. A gap is at Γ. It passes over one filled level for every 20 anions, and up to as many empty ones that are spread over fewer than ten atoms. Our DFT code is version 0.2.0, and VASP is version 6.6.1, in our patched build r10. PET-MAD gives forces in two ways, as the gradient of its energy and by a quicker direct prediction, which needn't agree with it. This cell was quenched with the gradient, and the glasses in the method's own check against measurements with the direct forces. The optical permittivity is from r²SCAN in VASP.", "check_against_measurements": {"summary": "Barriers for holes were compared with 18 photoemission values from three groups, mostly of simple oxides on GaN. A change of insulator within one group's values was 0.63 eV off, against 1.03 eV for predicting no change, but among the metal oxides alone it was hardly better than predicting no change. Barriers for electrons failed the same check (1.6 eV off, no better than no change), and oxynitrides, the interface's own dipole and the other properties are unchecked.", "properties": {"barrier for holes": {"bar": "missed, with an error in a change of 0.63 eV, where 0.5 was allowed and predicting no change gives 1.03", "least_change_taken_as_resolved": "0.65 eV"}}, "failed": {"barrier for electrons": "an error in a change of 1.63 eV, against a bar of 0.50 and 1.60 for predicting no change"}}, "known_limit": "Against 12 measured cases on GaN and SiC, ten of this method's conduction edges were within about 0.8 eV, as often high as low. MgO's was about 3 eV too low, and that of an oxide of Al and Ti 1.5 eV too high. So a change in the barrier for electrons between insulators was no better than predicting none.", "caveats": ["By our own rule, a cell is partly crystallised if its cations' strongest Bragg peak is over half a perfect crystal's. Glassy ones have 0.15 to 0.4 of it, and some lie between.", "The hybrid's gaps of these glasses can miss those of real films by about 2 eV either way. Silica's is 9.9 eV against a measured 8.9 (Afanas'ev and Stesmans, 2000), and MgO's barriers on GaN are 2.3 eV for holes and 0.1 for electrons, against a measured 1.2 and 2.8 (Supardan and colleagues, 2019)."], "quench_ps": 13.8, "partly_crystallised": false, "density_g_cm3": 4.458, "optical_permittivity_zz": 3.585, "gap_ev": {"r2scan": 3.319, "hse06": 4.255, "dielectric_dependent_pbe0": 5.227, "dielectric_dependent_pbe0_with_vibrations": 5.01}, "cations": {"Ba": {"anions_around": 5.773, "median_bond_angstrom": 2.732}, "Sc": {"anions_around": 4.636, "median_bond_angstrom": 2.024}}, "largest_force_left_ev_angstrom": 0.045, "structure_from_learned_potential": {"lattice_angstrom": [[12.191, 0.0, 0.0], [0.0, 12.191, 0.0], [0.0, 0.0, 12.191]], "sites_fractional": [["O", 0.8898, 0.3532, 0.4791], ["Ba", 0.803, 0.6519, 0.8835], ["Ba", 0.7677, 0.7495, 0.1932], ["Ba", 0.5495, 0.8347, 0.4508], ["O", 0.3022, 0.5242, 0.3942], ["O", 0.0882, 0.0938, 0.8009], ["Sc", 0.8204, 0.8139, 0.6325], ["Ba", 0.1782, 0.9288, 0.4952], ["Ba", 0.2049, 0.4766, 0.5742], ["Sc", 0.3657, 0.2434, 0.9129], ["O", 0.9459, 0.2959, 0.9097], ["O", 0.6163, 0.3647, 0.053], ["Ba", 0.0613, 0.71, 0.7496], ["Sc", 0.5216, 0.4833, 0.9703], ["O", 0.7172, 0.9317, 0.586], ["O", 0.592, 0.5871, 0.1365], ["O", 0.0875, 0.0923, 0.0605], ["O", 0.03, 0.5802, 0.562], ["Ba", 0.2734, 0.4487, 0.1863], ["O", 0.7027, 0.8061, 0.9896], ["Sc", 0.5195, 0.288, 0.1646], ["Ba", 0.9287, 0.3931, 0.6944], ["O", 0.9214, 0.7965, 0.5072], ["O", 0.4679, 0.066, 0.4471], ["O", 0.4589, 0.3131, 0.5474], ["Sc", 0.5205, 0.2936, 0.7046], ["O", 0.1285, 0.0425, 0.313], ["Sc", 0.0697, 0.1951, 0.9324], ["O", 0.3822, 0.0822, 0.9361], ["Ba", 0.734, 0.2575, 0.8918], ["O", 0.1257, 0.7353, 0.9478], ["O", 0.978, 0.0424, 0.5593], ["Sc", 0.0254, 0.6888, 0.44], ["O", 0.2327, 0.8621, 0.7174], ["Sc", 0.9619, 0.0278, 0.7152], ["O", 0.1569, 0.7512, 0.3727], ["O", 0.9464, 0.628, 0.3167], ["Ba", 0.5561, 0.9937, 0.0425], ["O", 0.8405, 0.5582, 0.0665], ["Sc", 0.5852, 0.5777, 0.3139], ["O", 0.651, 0.9533, 0.2948], ["Sc", 0.6901, 0.0229, 0.7224], ["Sc", 0.1996, 0.1983, 0.7168], ["O", 0.3508, 0.764, 0.5067], ["Sc", 0.3101, 0.6843, 0.3576], ["O", 0.4754, 0.1219, 0.1902], ["Ba", 0.8414, 0.969, 0.4008], ["O", 0.5522, 0.5086, 0.4628], ["O", 0.6078, 0.9378, 0.8314], ["Ba", 0.0764, 0.7098, 0.1543], ["O", 0.08, 0.4626, 0.0954], ["O", 0.4657, 0.7001, 0.2924], ["Sc", 0.721, 0.4697, 0.1354], ["O", 0.9767, 0.525, 0.8606], ["O", 0.7318, 0.4773, 0.2961], ["O", 0.9381, 0.8963, 0.1729], ["O", 0.5941, 0.6042, 0.885], ["O", 0.7568, 0.6724, 0.6702], ["O", 0.656, 0.2184, 0.2738], ["Ba", 0.275, 0.141, 0.191], ["O", 0.2041, 0.2738, 0.8878], ["O", 0.2394, 0.1163, 0.575], ["O", 0.2577, 0.6092, 0.7181], ["O", 0.8407, 0.3426, 0.1162], ["O", 0.8268, 0.0897, 0.7826], ["Ba", 0.6876, 0.3198, 0.4652], ["Sc", 0.4333, 0.6782, 0.1238], ["Ba", 0.2332, 0.9008, 0.9301], ["Sc", 0.9509, 0.4412, 0.0028], ["O", 0.3872, 0.5483, 0.0264], ["Ba", 0.8507, 0.9491, 0.9679], ["Sc", 0.3328, 0.7447, 0.6701], ["O", 0.9074, 0.1393, 0.2678], ["Ba", 0.4217, 0.0097, 0.7378], ["O", 0.4484, 0.8016, 0.011], ["Ba", 0.567, 0.5693, 0.6753], ["O", 0.5907, 0.1478, 0.7142], ["Ba", 0.9476, 0.4266, 0.2842], ["Sc", 0.0164, 0.0359, 0.1989], ["O", 0.3638, 0.2164, 0.7381], ["Ba", 0.0515, 0.2036, 0.4573], ["O", 0.2798, 0.6647, 0.1891], ["Sc", 0.5599, 0.7748, 0.8919], ["O", 0.6647, 0.3775, 0.6831], ["O", 0.7447, 0.1117, 0.0459], ["O", 0.3097, 0.2744, 0.3757], ["O", 0.4867, 0.4092, 0.2668], ["Sc", 0.3664, 0.1833, 0.4973], ["O", 0.4742, 0.7666, 0.7453], ["O", 0.9124, 0.8714, 0.7574], ["O", 0.3815, 0.2974, 0.0738], ["Ba", 0.2091, 0.5347, 0.9124], ["Sc", 0.788, 0.199, 0.1736], ["Ba", 0.8029, 0.5743, 0.4842], ["O", 0.6821, 0.6961, 0.3741], ["Sc", 0.5655, 0.0839, 0.3162], ["O", 0.1096, 0.3066, 0.6444], ["O", 0.4822, 0.367, 0.8543], ["Sc", 0.4231, 0.4131, 0.4145]]}, "structure_after_r2scan": {"lattice_angstrom": [[12.408, -0.05, -0.086], [-0.05, 12.449, -0.066], [-0.086, -0.066, 11.793]], "sites_fractional": [["O", 0.8908, 0.3487, 0.4794], ["Ba", 0.7899, 0.6213, 0.867], ["Ba", 0.7818, 0.7216, 0.1793], ["Ba", 0.5557, 0.828, 0.4525], ["O", 0.3091, 0.5291, 0.3982], ["O", 0.0856, 0.0917, 0.7956], ["Sc", 0.8122, 0.8187, 0.6377], ["Ba", 0.1836, 0.9306, 0.4897], ["Ba", 0.2008, 0.4759, 0.5715], ["Sc", 0.3658, 0.2432, 0.9099], ["O", 0.9522, 0.3011, 0.9078], ["O", 0.6143, 0.356, 0.0518], ["Ba", 0.0598, 0.7156, 0.746], ["Sc", 0.5229, 0.4832, 0.9757], ["O", 0.7188, 0.938, 0.5867], ["O", 0.5961, 0.5733, 0.1301], ["O", 0.0861, 0.091, 0.0548], ["O", 0.0258, 0.574, 0.5561], ["Ba", 0.2784, 0.4502, 0.1847], ["O", 0.7196, 0.7813, 0.9711], ["Sc", 0.5188, 0.283, 0.1675], ["Ba", 0.9366, 0.3915, 0.69], ["O", 0.9114, 0.7844, 0.5131], ["O", 0.4636, 0.0802, 0.474], ["O", 0.4701, 0.3256, 0.5523], ["Sc", 0.5286, 0.2986, 0.7115], ["O", 0.1306, 0.0366, 0.3051], ["Sc", 0.0683, 0.1953, 0.9284], ["O", 0.3832, 0.0837, 0.9279], ["Ba", 0.7425, 0.2549, 0.8977], ["O", 0.1339, 0.7495, 0.9429], ["O", 0.9726, 0.0334, 0.5494], ["Sc", 0.0209, 0.6879, 0.44], ["O", 0.2354, 0.8702, 0.7116], ["Sc", 0.9586, 0.0246, 0.7106], ["O", 0.1558, 0.7421, 0.3777], ["O", 0.9436, 0.6322, 0.3085], ["Ba", 0.5489, 0.9967, 0.0522], ["O", 0.8375, 0.5396, 0.0601], ["Sc", 0.5879, 0.576, 0.3096], ["O", 0.6358, 0.9633, 0.3042], ["Sc", 0.6908, 0.0299, 0.7254], ["Sc", 0.1975, 0.1947, 0.7127], ["O", 0.3545, 0.7761, 0.5013], ["Sc", 0.3122, 0.6849, 0.3578], ["O", 0.467, 0.1235, 0.204], ["Ba", 0.8353, 0.9525, 0.3893], ["O", 0.5566, 0.5142, 0.4633], ["O", 0.6182, 0.9397, 0.8377], ["Ba", 0.0834, 0.7157, 0.1534], ["O", 0.0841, 0.4687, 0.1008], ["O", 0.4684, 0.6915, 0.2926], ["Sc", 0.723, 0.453, 0.1367], ["O", 0.9883, 0.5308, 0.8605], ["O", 0.7334, 0.4775, 0.3006], ["O", 0.9392, 0.8898, 0.1688], ["O", 0.5826, 0.6028, 0.8823], ["O", 0.7341, 0.6857, 0.6656], ["O", 0.652, 0.217, 0.2832], ["Ba", 0.2712, 0.151, 0.2014], ["O", 0.2065, 0.262, 0.8861], ["O", 0.228, 0.1185, 0.5648], ["O", 0.261, 0.6169, 0.711], ["O", 0.8385, 0.3307, 0.1269], ["O", 0.8301, 0.089, 0.7833], ["Ba", 0.6874, 0.332, 0.4684], ["Sc", 0.4366, 0.6777, 0.1216], ["Ba", 0.2105, 0.9328, 0.9201], ["Sc", 0.9599, 0.4436, 0.0001], ["O", 0.3891, 0.5459, 0.0285], ["Ba", 0.8376, 0.9419, 0.9651], ["Sc", 0.3326, 0.7532, 0.668], ["O", 0.9062, 0.1229, 0.2696], ["Ba", 0.432, 0.0084, 0.7295], ["O", 0.4713, 0.8001, 0.0175], ["Ba", 0.5437, 0.5685, 0.6741], ["O", 0.5968, 0.1553, 0.7313], ["Ba", 0.9484, 0.4312, 0.2908], ["Sc", 0.0151, 0.0291, 0.1929], ["O", 0.3639, 0.2149, 0.7166], ["Ba", 0.0451, 0.1945, 0.4528], ["O", 0.283, 0.6709, 0.1843], ["Sc", 0.5704, 0.7746, 0.8877], ["O", 0.6671, 0.3863, 0.6984], ["O", 0.7373, 0.1072, 0.0524], ["O", 0.3098, 0.2868, 0.3884], ["O", 0.4898, 0.4072, 0.267], ["Sc", 0.364, 0.1968, 0.5202], ["O", 0.4764, 0.7736, 0.7384], ["O", 0.9164, 0.873, 0.759], ["O", 0.3808, 0.2933, 0.0756], ["Ba", 0.2139, 0.5589, 0.9149], ["Sc", 0.7844, 0.1906, 0.185], ["Ba", 0.7978, 0.5827, 0.4891], ["O", 0.6862, 0.6973, 0.3645], ["Sc", 0.5572, 0.0912, 0.3363], ["O", 0.1104, 0.3037, 0.642], ["O", 0.4716, 0.3691, 0.8546], ["Sc", 0.426, 0.4169, 0.4174]]}, "run_times": ["r²SCAN and HSE06 on the channel's crystal in our DFT code (4 atoms): 11 s on 16 vCPUs (Intel Xeon).", "melt and quench of the insulator on the channel with PET-MAD, 10 runs (276 atoms): 1,016 to 2,863 s each on 16 vCPUs (AMD EPYC, Intel Xeon).", "r²SCAN relaxation of the stack in our DFT code, 10 runs (366 atoms): 542 to 1,693 s each on 16 vCPUs (Intel Xeon).", "melt, quench and vibrations of the glass with PET-MAD, on its energy's gradient, 6 runs (99 atoms): 3,218 to 3,469 s each on 4 vCPUs (AMD EPYC).", "r²SCAN relaxation of the glass in our DFT code, 6 runs (99 atoms): 123 to 470 s each on 16 vCPUs (AMD EPYC, Intel Xeon).", "levels of the glass in our DFT code, once with HSE06 and twice with dielectric-dependent PBE0, 6 runs (99 atoms): 305 to 366 s each on 16 vCPUs (AMD EPYC)."]}